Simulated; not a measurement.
{"formula": "Cr5Al", "space_group": "Cmmm", "property": "orbital make-up of the electronic states", "method": {"name": "r²SCAN, with Löwdin's projections of the states", "program": "our DFT code", "known_error": "In our tests on 61 crystals, our DFT code and VASP agreed within 0.05 eV on a centre and 1 point on a share nine times in ten, but another choice of orbitals often changes a share by 10 to 60% of itself, and typically moves a centre by 0.1 eV, or by 0.3 for an early metal's d and 0.7 for a metal's p."}, "notes": ["Our DFT code projects the states on free atoms' orbitals, made orthogonal by Löwdin's method, and our own script averages over energy, so counts and shares are approximate.", "A shell's centre is the mean energy of the middle 80% of its filled states, over all its element's atoms, and its marks are the means around their 10% and 90% points. Its count includes its share of the bonds, so a formally empty shell has one too.", "Energies are from the Fermi level, and states are counted down to −17 eV. A shell may have gaps between its marks, so its centre is a mean and needn't be a level. Weight in a distant band can pull a mark far out, and the centre too.", "Densities of states are of both spins, and are converged to about 5%, except beside narrow peaks and in dips. Those at the Fermi level are averaged over about 0.1 eV, so beside a steep edge they take in its tail.", "The rest of the states lies in shells that aren't named, such as most elements' outer s, or in no orbital, as between the atoms. Most metals' empty p shells aren't projected on, so their neighbours' counts and shares take in part of that weight.", "The remaining notes are on the crystal's structure and ground state.", "r²SCAN puts the magnetic metals Cr, Fe and Co too low in energy beside many of their compounds, so one that has been made can seem unstable, most of all where that element is among its competing phases.", "r²SCAN can give a metal moments that are too large, or that the real one lacks, and can choose the wrong order.", "r²SCAN's large moments on Cr made several metals' volumes over 5% too large in our tests."], "values": {"filled_shells": {"Cr 3d": {"electrons_per_atom": 5.1, "centre_eV": -2.47, "lower_mark_eV": -4.0, "upper_mark_eV": -1.3}, "Al 3p": {"electrons_per_atom": 2.5, "centre_eV": -3.44, "lower_mark_eV": -6.4, "upper_mark_eV": -1.1}}, "states_at_the_fermi_level_per_eV_per_atom": 0.015, "mean_states_per_eV_per_atom_in_ranges_from_the_fermi_level": {"−1.5 to 0 eV": 0.53, "−0.3 to 0 eV": 0.026, "0 to 0.3 eV": 0.053, "0 to 1.5 eV": 1.06}, "shares_at_the_fermi_level_percent": {"Cr 3d": 85, "Al 3p": 4, "the rest": 11}, "states_at_the_fermi_level_per_eV_per_atom_of_its_element": {"Cr 3d": 0.015, "Al 3p": 0.003}}, "structure": {"cell": {"a": 4.22, "b": 12.638, "c": 2.994}, "sites": [["Cr", "2a", 0, 0, 0], ["Cr", "4i", 0, 0.3295, 0], ["Cr", "4j", 0, 0.1643, 0.5], ["Al", "2c", 0.5, 0, 0.5]], "relaxed_in": "r²SCAN", "starting_structure": "a calculated one from the Alexandria database"}, "ground_state": {"method": "r²SCAN", "program": "our DFT code", "energy_above_hull_meV_per_atom": 19, "magnetic_order": "ferrimagnetic"}, "notes_on_the_results": {"notes": ["Within 1.5 eV of the Fermi level the density of states, per eV and atom and averaged over about 0.1 eV, is highest (2.09) at the upper end of that range. Within 1.5 eV of the Fermi level it is lowest (0.010) at −0.05 eV."]}, "run_times": {"this_property": ["Our DFT code, r²SCAN single point with density of states (6 atoms, 972 k-points, 5,632-point k-mesh for the density of states, spin-polarised): 48 s on 16 vCPUs (Intel Xeon)."]}}